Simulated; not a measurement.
{"property": "core-level binding energies and their shifts (XPS)", "surface": "bare In₀.₅Ga₀.₅As(110)", "species": "Si2Cl6 (hexachlorodisilane), after a reaction on the surface. It is split into Cl5Si2 (bonded to the surface's As) and Cl (bonded to the surface's Ga). Within the adsorbate 1 Si–Cl bond opened.", "structure_from": "r²SCAN+rVV10 in our DFT code relaxed it, after a search with a learned potential. That search was for the whole adsorbate and met this product on the way, so other products may lie lower, and the barrier to it wasn't calculated. In that functional it lies at -1.45 eV from the clean slab and the free adsorbate.", "series": ["Core levels of the products of the adsorption of Si2Cl6 on the bare (110) faces of zinc-blende semiconductors, changing the compound"], "slab": "The slab was cut from the bulk crystal, with 5 atomic layers and a bare, relaxed back. The lowest 2 are held. Here its cell has 30 As, 15 In, 15 Ga, 2 Si and 6 Cl in all, on 1.46 nm², which makes 0.69 of the added species per nm². The alloy is modelled as ordered, with alternate cube planes of In and Ga, so that the two alternate along the face's chains.", "definition": "A binding energy is the energy that takes one electron out of that atom's core shell, with the other electrons relaxed and the nuclei held, as in the main line of an X-ray photoelectron spectrum (XPS). It counts from the clean face's vacuum level, with the substrate's own lines held where they are on the clean face, as spectra are aligned in practice. A measured spectrum counts from the sample's Fermi level, and so lies several eV lower, so it's the distances between the lines here, the substrate's included, that compare with one. A shift is this line less the other, so that a positive one is a higher binding energy. Its initial-state part is the change in the depth of the shell's Kohn–Sham level without a hole, and its final-state part is the rest, which is negative where the hole is better screened. Satellites, multiplets and vibrations are left out.", "method": "Plane-wave PAW DFT in VASP 6.6.1, in r²SCAN, HSE06 and PBEsol, all on that one structure, with a cutoff of 450 eV, real-space projectors, Gaussian smearing of 0.05 eV, a shifted 2×2 mesh, and the Coulomb kernel cut off across the vacuum. The PAW files are As_GW, In_d, Ga_d, Si_GW and Cl_GW. Each energy is the difference of two self-consistent total energies, with and without the hole (ΔSCF). The hole is spherical and has no spin, and the rest of the core is frozen. The runs have no spin. The electron leaves the slab. Our own classical correction turns the thin slab, with a hole in every cell, into a thick solid with one hole. It treats the hole as a charge in a layered dielectric (after Komsa and Pasquarello, Phys. Rev. Lett. 110, 095505, 2013), whose permittivity is the slab's own answer to a field in r²SCAN. With a hole the bands' fillings are held, with few or no empty bands, so VASP's warnings of too few bands and of their order are expected. The energy is minimised until a step gains under 3 meV, or for at most 16 steps (twice, if those still gain over 30), in PBEsol from the ground state's orbitals, and then in each other functional from the last one's. That aims at the state which grows out of the ground state, though where the hole pulls an empty level down, electrons can drift into it. HSE06 took one point of that mesh, plus r²SCAN's change from there to the whole mesh. Charges are Bader's, from critic2, and count the hole's own. They're only a rough guide to a shift, since a hole makes its atom's basin swell, and the border between two atoms of one element moves easily. So a species' gain of Bader electrons overstates what the hole draws from the slab, most of all where its atom is bonded to the surface. A bond here is a distance within about 0.4 Å of the sum of two covalent radii.", "scale": "The calculation gives only differences, so each functional is made to match one measured line of each element, which no shift depends on: Si 2p3/2 at 107.1 eV in SiH4 gas (our estimate from the 107.3 eV that Ozaki et al., 2016 give for Si 2p, which we take for the doublet's centre); Cl 2p3/2 at 207.39 eV in HCl gas (as given by Beach, 1985); Ga 2p3/2 at 1116.4 eV from the Fermi level in gallium (as given by the X-Ray Data Booklet), with HSE06 made to match r²SCAN on GaMe3 gas instead; As 3d5/2 at 41.7 eV from the Fermi level in arsenic (as given by the X-Ray Data Booklet), with HSE06 made to match r²SCAN on AsH3 gas instead; In 3d5/2 at 443.9 eV from the Fermi level in indium (as given by the X-Ray Data Booklet), with HSE06 made to match r²SCAN on InMe3 gas instead. ", "known_errors": "Our lab check was on bare and ended faces of Si, Ge, diamond and SiC, small organic molecules on Si and Ge, and bare III–V faces. r²SCAN missed 31 measured shifts between two lines of one element in one sample by 0.12 eV on average, or 25% of their mean size (HSE06 by 0.12 eV and PBEsol by 0.14 eV), and by 0.6 at most, and had the right sign in 24 of the 25 of 0.2 eV or more. It missed 6 distances between lines of unlike elements by 0.17 eV on average, or 0.06% (HSE06 by 0.16 eV and PBEsol by 0.24 eV), and by 0.3 at most. In a change of those from one species or surface to another it missed by 0.23 eV, or 25% of the changes' mean size. That met our own marks. It had no case like this one, with such a species on this sort of substrate, so these values' errors may be larger. The scale of Ga, As and In is set in a metallic crystal, and carries over to other materials less well. On such scales r²SCAN's binding energies of gases were off from measurements by -0.1 to +0.1 eV for Sn, -1.2 to -0.3 eV for Ti, -1.1 to -0.3 eV for Cr, +0.3 to +0.4 eV for Fe and +0.2 to +0.9 eV for Co (at most 0.3%), and no other element was tested. A distance between such a line and another element's has that error too, and shifts between like compounds should be surer. On the molecules by which we chose the PAW files, r²SCAN's shifts differed on average from those of all-electron PySCF, whose whole core relaxes, by 0.18 eV for Si (7%; 6 molecules; 0.11 eV in the final-state part alone), 0.09 eV for Cl (3%; 7 molecules; 0.03 eV in the final-state part alone), 0.04 eV for Ga (2%; 4 molecules; 0.29 eV in the final-state part alone), 0.07 eV for As (3%; 3 molecules; 0.03 eV in the final-state part alone) and 0.04 eV for In (2%; 3 molecules; 0.08 eV in the final-state part alone). In tests on a few insulators and semiconductors, a line moved by 0.03 eV on average and 0.16 at most with the holes twice as far apart, at the same coverage (21 holes, in PBEsol); by 0.03 eV on average and 0.10 at most with a thicker slab (9 holes, in PBEsol); by 0.01 eV on average and 0.08 at most with a finer k-mesh (15 holes, in PBEsol); by 0.03 eV on average and 0.13 at most with a cutoff of 600 eV and exact projectors (9 holes, in r²SCAN). Between our thin slabs of one compound, the distance of the substrate's own lines from each other varies by up to about 0.4 eV (0.7 in SrTiO₃). No shift of a surface species from a free molecule was checked against measurements, and such a one also has the error of the face's vacuum level. The lines are for this coverage, and include the field of the species in the other cells. In three PBEsol tests outside metals, a quarter of the coverage moved a line by 0.14 to 0.37 eV, or 14 to 27% of the species' change to the vacuum level. A line also depends on its structure: bonds 0.02 Å shorter moved one molecule's Hf 4f by 0.22 eV.", "substrate": {"about": "Its own lines are of a hole on one atom near the clean slab's middle, which is only 4 Å under its outermost atoms, moved by their initial-state shifts to the mean of that element's atoms there.", "binding_energy_eV": {"In 3d5/2": {"r²SCAN": 449.01, "HSE06": 448.97, "PBEsol": 448.91}, "Ga 2p3/2": {"r²SCAN": 1121.79, "HSE06": 1121.81, "PBEsol": 1121.62}, "As 3d5/2": {"r²SCAN": 45.48, "HSE06": 45.52, "PBEsol": 45.56}}, "electronic_permittivity_in_the_slab's_middle_in_r²SCAN": 11.9, "change_of_the_vacuum_level_from_the_clean_face's_in_r²SCAN_eV": 0.13}, "lines": [{"line": "Si 2p3/2", "atom": "Si1", "which_is": "Si in Cl5Si2, bonded to 2 Cl and Si, and to As of the surface", "atoms_like_it_with_itself": 1, "bond_lengths_ang": {"Cl": [2.04, 2.08], "Si": [2.37], "surface As": [2.3]}, "height_over_the_clean_face's_outermost_heavy_atom_ang": 1.6, "binding_energy_eV": {"r²SCAN": 106.89, "HSE06": 106.99, "PBEsol": 106.72}, "shifts": [{"from": "free Si2Cl6's Si bonded to 3 Cl and Si", "eV": {"r²SCAN": -2.3, "HSE06": -2.31, "PBEsol": -2.33}, "initial-state_part_in_r²SCAN_eV": -0.34, "final-state_part_in_r²SCAN_eV": -1.96}], "in_r²SCAN": {"bader_charge_without_and_with_the_hole_e": [1.85, 0.69], "species'_gain_of_bader_electrons_with_the_hole": 0.86, "correction_for_the_hole's_images_already_included_eV": 2.35}}, {"line": "Cl 2p3/2", "atom": "Cl2", "which_is": "Cl, bonded to Ga of the surface", "atoms_like_it_with_itself": 1, "bond_lengths_ang": {"surface Ga": [2.2]}, "height_over_the_clean_face's_outermost_heavy_atom_ang": 1.5, "binding_energy_eV": {"r²SCAN": 202.82, "HSE06": 202.77, "PBEsol": 202.82}, "shifts": [{"from": "free Si2Cl6's Cl bonded to Si", "eV": {"r²SCAN": -3.64, "HSE06": -3.7, "PBEsol": -3.6}, "initial-state_part_in_r²SCAN_eV": -1.67, "final-state_part_in_r²SCAN_eV": -1.97}], "in_r²SCAN": {"bader_charge_without_and_with_the_hole_e": [-0.62, 0.05], "species'_gain_of_bader_electrons_with_the_hole": 0.24, "correction_for_the_hole's_images_already_included_eV": 2.27}}, {"line": "Si 2p3/2", "atom": "Si3", "which_is": "Si in Cl5Si2, bonded to 3 Cl and Si", "atoms_like_it_with_itself": 1, "bond_lengths_ang": {"Cl": [2.02, 2.03, 2.09], "Si": [2.37]}, "height_over_the_clean_face's_outermost_heavy_atom_ang": 3.0, "binding_energy_eV": {"r²SCAN": 107.83, "HSE06": 107.94, "PBEsol": 107.61}, "shifts": [{"from": "free Si2Cl6's Si bonded to 3 Cl and Si", "eV": {"r²SCAN": -1.35, "HSE06": -1.36, "PBEsol": -1.44}, "initial-state_part_in_r²SCAN_eV": 0.13, "final-state_part_in_r²SCAN_eV": -1.48}], "in_r²SCAN": {"bader_charge_without_and_with_the_hole_e": [2.05, 1.36], "species'_gain_of_bader_electrons_with_the_hole": 0.41, "correction_for_the_hole's_images_already_included_eV": 2.57}}, {"line": "Cl 2p3/2", "atom": "Cl4", "which_is": "Cl in Cl5Si2, bonded to Si", "atoms_like_it_with_itself": 5, "bond_lengths_ang": {"Si": [2.03]}, "height_over_the_clean_face's_outermost_heavy_atom_ang": 3.9, "binding_energy_eV": {"r²SCAN": 205.15, "HSE06": 205.14, "PBEsol": 205.05}, "shifts": [{"from": "free Si2Cl6's Cl bonded to Si", "eV": {"r²SCAN": -1.3, "HSE06": -1.33, "PBEsol": -1.38}, "initial-state_part_in_r²SCAN_eV": -0.01, "final-state_part_in_r²SCAN_eV": -1.29}], "in_r²SCAN": {"bader_charge_without_and_with_the_hole_e": [-0.73, 0.01], "species'_gain_of_bader_electrons_with_the_hole": 0.31, "range_of_the_like_atoms'_initial-state_shifts_from_this_one_eV": [-0.08, 0.46], "correction_for_the_hole's_images_already_included_eV": 2.68}}, {"line": "Ga 2p3/2", "atom": "Ga5", "which_is": "surface Ga bonded to 3 As, and to Cl of the species", "atoms_like_it_with_itself": 1, "bond_lengths_ang": {"As": [2.44, 2.46, 2.57], "species Cl": [2.2]}, "height_over_the_clean_face's_outermost_heavy_atom_ang": -0.4, "binding_energy_eV": {"r²SCAN": 1121.91, "HSE06": 1121.95, "PBEsol": 1121.73}, "shifts": [{"from": "the substrate's own line", "eV": {"r²SCAN": 0.11, "HSE06": 0.13, "PBEsol": 0.1}, "initial-state_part_in_r²SCAN_eV": -0.2, "final-state_part_in_r²SCAN_eV": 0.31}], "in_r²SCAN": {"bader_charge_without_and_with_the_hole_e": [0.94, 0.94], "correction_for_the_hole's_images_already_included_eV": 2.12}}, {"line": "As 3d5/2", "atom": "As6", "which_is": "surface As bonded to Ga and 2 In, and to Si of the species", "atoms_like_it_with_itself": 1, "bond_lengths_ang": {"Ga": [2.57], "In": [2.64, 2.66], "species Si": [2.3]}, "height_over_the_clean_face's_outermost_heavy_atom_ang": -0.5, "binding_energy_eV": {"r²SCAN": 45.94, "HSE06": 46.03, "PBEsol": 45.98}, "shifts": [{"from": "the substrate's own line", "eV": {"r²SCAN": 0.46, "HSE06": 0.5, "PBEsol": 0.41}, "initial-state_part_in_r²SCAN_eV": 0.21, "final-state_part_in_r²SCAN_eV": 0.25}], "in_r²SCAN": {"bader_charge_without_and_with_the_hole_e": [-0.89, -0.97], "correction_for_the_hole's_images_already_included_eV": 2.18}}], "agreement_of_the_functionals": {"shifts_whose_sign_they_agree_on": 6, "shifts_whose_sign_they_disagree_on": 0, "their_mean_span": "0.07 eV, or 4% of the shifts' mean size"}, "clean_face's_top_atoms'_binding_energies_in_r²SCAN_eV": ["As bonded to Ga and 2 In, 0.0 Å deep: 45.30", "Ga bonded to 3 As, 0.8 Å deep: 1121.99", "As bonded to 2 Ga and In, 0.2 Å deep: 45.30"], "structure": {"about": "In Å, with z along the outward normal. The atoms with lines are numbered, and the rest of the species and the slab's nearest atoms follow.", "cell_ang": [[10.16, 0.0, 0.0], [-0.061, 14.347, 0.0], [0.0, 0.0, 24.0]], "atoms": ["Si1 0.00 0.00 0.00", "Cl2 0.08 -4.02 -0.08", "Si3 -1.74 -0.72 1.44", "Cl4 -2.69 0.85 2.30", "Ga5 0.89 -3.26 -1.97", "As6 -0.29 -0.98 -2.06", "Cl -0.19 2.07 -0.06", "Cl 1.79 -0.41 0.90", "Cl -1.11 -2.00 2.87", "Cl -3.20 -1.73 0.32", "As 3.28 -2.84 -1.72", "As -0.15 -4.42 -3.88", "In 0.64 0.55 -4.01", "In -2.87 -0.39 -2.26", "In 0.77 4.37 -2.24"]}, "run_times": ["the ground state of a slab in VASP, in PBEsol and then r²SCAN, with its answer to a field (68 atoms): 1,151 s on 16 vCPUs (Intel Xeon).", "the ground state of a slab in VASP, in PBEsol and then r²SCAN and then HSE06 (68 atoms): 1,921 s on 16 vCPUs (AMD EPYC).", "a core hole of a slab in VASP, in PBEsol and then r²SCAN, 6 runs (68 atoms): 416 to 868 s each on 16 vCPUs (AMD EPYC, Intel Xeon).", "a core hole of a slab in VASP, in PBEsol and then r²SCAN and then HSE06, 6 runs (68 atoms): 988 to 1,125 s each on 16 vCPUs (AMD EPYC, Intel Xeon)."]}